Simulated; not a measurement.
{"formula": "Fe2(C2O4)(HPO4)2·4H2O", "space_group": "P2_1/c", "property": "effective masses", "method": {"name": "r²SCAN+U+rVV10 without spin–orbit coupling or phonons, as the bare bands' conductivity masses, averaged over each edge's carriers at 300 K", "program": "The DFT code and BoltzTraP2 26.3.1"}, "notes": ["A carrier's mass is the harmonic mean over directions.", "The distance to the next band is the least at one k-point, among the states within 0.1 eV of the edge.", "The moments are held in their order, which a real crystal may have lost at 300 K. Another order, even of nearly the same energy, can halve or double a heavy mass.", "Values are capped at 50 mₑ. A heavier mass is only rough, and the interpolation's noise can make it far too light.", "These masses can depend strongly on the U, and with the same U two codes differed by a quarter in one of our tests. Real carriers in such a crystal may hop as small polarons, which are left out.", "Coordinates of k are in the reciprocal axes of the conventional cell.", "The remaining notes are on the crystal's structure and ground state.", "In our tests on oxides, the gap in r²SCAN with a U missed measured ones by 0.5 eV on average, and was about as often too wide as too narrow.", "r²SCAN+U+rVV10 can choose the wrong magnetic order, or give one to a crystal that really has none."], "caution": "Some of these results are doubtful; see the notes after them.", "values": {"electron_mass_mₑ": "over 50", "electron_masses_by_direction_mₑ": {"along a": "over 50", "along b": "over 50", "normal to the ab plane": "over 50"}, "electron_density_of_states_mass_mₑ": 31, "effective_density_of_conduction_states_at_300_K_per_cm3": 4.4e+21, "conduction_bottom_at": "zone-boundary point k = (0.5, 0, −0.5)", "distance_to_the_next_conduction_band_of_its_spin_eV": 0.0, "hole_mass_mₑ": 9.5, "hole_masses_by_direction_mₑ": {"at 3° from c": 7.3, "along b": 11, "at 3° from the normal to the bc plane": 12}, "hole_density_of_states_mass_mₑ": 10, "effective_density_of_valence_states_at_300_K_per_cm3": 8.3e+20, "valence_top_at": "near k = (0.5, 0.42, −0.5)", "distance_to_the_next_valence_band_of_its_spin_eV": 0.0}, "structure": {"cell": {"a": 8.035, "b": 6.553, "c": 12.183, "beta": 110.7}, "sites": [["Fe", "4e", 0.1768, 0.1847, 0.4046], ["H", "4e", 0.1019, 0.5703, 0.3491], ["H", "4e", 0.1711, 0.5436, 0.4901], ["H", "4e", 0.2537, 0.4962, 0.6793], ["H", "4e", 0.3489, 0.6962, 0.1819], ["H", "4e", 0.4227, 0.52, 0.6502], ["C", "4e", 0.4571, 0.6024, 0.9741], ["P", "4e", 0.1909, 0.0739, 0.674], ["O", "4e", 0.0552, 0.5748, 0.1918], ["O", "4e", 0.1041, 0.0196, 0.9135], ["O", "4e", 0.1326, 0.1538, 0.5498], ["O", "4e", 0.2284, 0.2473, 0.2601], ["O", "4e", 0.2935, 0.599, 0.9146], ["O", "4e", 0.3059, 0.9188, 0.1338], ["O", "4e", 0.3715, 0.5478, 0.2054], ["O", "4e", 0.4434, 0.2447, 0.0042]], "relaxed_in": "r²SCAN+U+rVV10 (U = 2.5 eV on Fe)", "starting_structure": "a measured one from the Crystallography Open Database"}, "ground_state": {"method": "r²SCAN+U+rVV10", "program": "dft", "energy_above_hull_meV_per_atom": 23, "magnetic_order": "antiferromagnetic"}, "notes_on_the_results": {"notes": ["The conduction band comes within 0.02 eV of its bottom at a point near k = (0.5, 0.42, −0.5) too.", "Electrons, whose edge lies at the zone-boundary point k = (0.5, 0, −0.5): 120 mₑ along a, 230 along b and 2700 normal to the ab plane, with a harmonic mean of 230. Their band comes within 0.02 eV of that edge at a point near k = (0.5, 0.42, −0.5), where the gap counts as direct. Their density-of-states mass, with all bands and valleys, is 31.4 mₑ. At the edge's own wavevector, the next band of its spin lies 0.02 eV higher. Among the states within 0.1 eV of the edge, that vertical distance falls to zero."], "on_the_method": {"known_error": "We have no test on magnets or on bands as narrow as its electrons' and holes', whose masses depend strongly on the functional and the U, and whose real carriers often hop as small polarons."}}, "run_times": {"this_property": ["r²SCAN+U+rVV10 single point with band energies, 7 runs (64 atoms, 72 k-points, spin-polarised): from 63 s (bands at 2 k-points) to 5.9 min (bands at 160 k-points) on 16 vCPUs (AMD EPYC), summing to 29 min.", "BoltzTraP2, band interpolation and Boltzmann transport (64 atoms, 24 bands, 187 irreducible k-points): 7 s on 4 vCPUs (AMD EPYC).", "Together these used 7.6 vCPU-hours."]}}